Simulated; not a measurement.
{"fragment": "Al(CH3)3", "formula": "AlC3H9", "covered_by": "Br*, 6 in the cell, or 5.3 a nm²", "face": "Mo(110)", "about": "Part of a network of reactions for the thermal atomic layer deposition of Mo on itself. The slab was cut from the crystal at rev-vdW-DF2's lattice (a = 3.149 Å), and is 6.7 Å thick, with its lowest 50% of atoms held. In rev-vdW-DF2's tests of this slab with Cl, CO and an adatom, a finer k-mesh than the energies' moved an energy of adsorption by up to 0.03 eV (1.5%), a wider cell (where the site was the same) by 0.02 eV (0.8%), and more held layers by 0.02 eV (0.9%), where the percentages are of those energies' mean size. ", "method": "Plane-wave PAW DFT in our DFT code. rev-vdW-DF2 made the structures and vibrations, from starts that learned potentials proposed, and r²SCAN+rVV10, optB88-vdW and RPBE are single points on those structures. optB88-vdW is close kin to rev-vdW-DF2, so their agreement shows little. RPBE has no dispersion, so it binds large fragments too weakly, to the slab and to each other. A star marks what is adsorbed. Energies are electronic, with no zero-point energy unless they say so. PET-MAD ran with D3 dispersion. The slab is Mo64, with its lowest 32 atoms held, in a cell of 1.12 nm² by 27.5 Å, with a dipole correction. Its k-mesh is 2×2 shifted for structures and 3×3 for energies, which are extrapolated from a Gaussian smearing of 0.2 eV. Each energy had a search for lower electronic states. rev-vdW-DF2's also tested for a magnet, and the other methods have spin only where it found one. In a bond or a structure the slab's atoms are marked (s) and the layer's (l), and z is from the slab's highest atom under the layer alone. Atoms count as bonded within 1.22 times the sum of their covalent radii plus 0.1 Å, and hollows of different stacking aren't told apart. Wavenumbers are with the slab held still, so by the reduced mass the stretch of a bond to one of its atoms is too low, by up to about half where that atom is much the lighter. The layer is held still too, so the stretch of a heavy atom's bond to one of its light atoms can be several times too low. The layer's copies are spectators, and whatever the equation names is added to them. Every structure has that same count, which stay whole on the slab but are arranged anew, and its energy is taken against the layer alone, as its own search arranged it, which needn't be the lowest way. What is added can squeeze the spectators into the rest of a small cell, which can cost more than on a wide face at this coverage. Only a metal atom that is added, bare or in a complex, may bond to spectators, and not if one of its ligands is their like. Any other bond to one counts as another species, and so as another step. Whether such a layer would form, or last at a process's temperature, isn't tested here.", "the_layer_alone_in_rev-vdW-DF2": {"copies_by_their_bonds": {"Br to 3 Mo": 6}}, "known_errors": ["Against 9 binding energies of H, O and small molecules on Ru, Rh and Ir, derived from measurements, the mean absolute error was 0.33 eV (29% of the mean size) in rev-vdW-DF2, 0.49 (43%) in r²SCAN+rVV10, 0.33 (29%) in optB88-vdW and 0.29 (25%) in RPBE. In rev-vdW-DF2, all of them were too strong. RPBE's error is mostly that of NH₃ and two alkanes, which it binds too weakly or not at all. In rev-vdW-DF2, 7 differences between them of over 0.2 eV (0.61 on average) were 25% off, and 100% had the right sign. So rev-vdW-DF2 missed our pass mark (0.2 eV and 25%, with differences under 50% off and 85% right in sign). Trends between faces are barely tested. No measured case had a halogen, a precursor or a large ligand, or was on Mo or a compound.", "In all 26 whole reactions that were checked against tabulated enthalpies (of metal halides, carbonyls and RuO₄), all four methods put the way from the gaseous precursor to the film too far uphill, by a mean 1.6 to 1.9 eV a molecule (47% to 57% of the mean size). Their spread doesn't show this error, and how it's shared among the steps is unknown.", "That check is of clean faces. Among spectators only two values were checked, water's binding among O on Ru and CO's barrier to burning among O on Rh (with 0.44 of a layer, against the measured 0.5), and the mean absolute error was 0.18 eV (20% of the mean size) in rev-vdW-DF2, 0.33 (37%) in r²SCAN+rVV10, 0.18 (21%) in optB88-vdW and 0.27 (30%) in RPBE. These are too few for a pass.", "A lower arrangement may exist. A fragment that is no step's reactant has seldom had such a start.", "Of 161 random states and tops on covered faces, a search twice as long from another seed found one lower by over 0.1 eV for 29 (18%), by 1.12 eV at most, and only a higher one for 25. It found one for 1 of the 2 that had none.", "In 14 random cases with no spin in the narrower cells, VASP's r²SCAN+rVV10 gave the saddles' heights over their two ends within 0.008 eV of this program's on average (1.0% of their mean size), and 0.04 eV at worst."], "search": "The learned potential PET-MAD relaxed 56 starts, and then 32 changes to the lowest. The starts brought the free molecule down onto the layer or into a hole in it, or took its poses from the clean face, so a lower form may lie behind a barrier. Some were set aside, as it broke up (1 start). Another learned potential relaxed the lowest again. DFT relaxed 6 of the proposed structures.", "reaction": "Al(CH3)3(g) → Al(CH3)3*", "its_energy_eV": {"covered": {"rev-vdW-DF2": -1.04, "r²SCAN+rVV10": -1.3, "optB88-vdW": -1.01, "RPBE": 0.65, "range": "1.95 eV, 195% of their mean size (0.29 eV without RPBE)", "signs": "differ, but only by RPBE's"}, "clean": {"rev-vdW-DF2": -1.86, "r²SCAN+rVV10": -2.17, "optB88-vdW": -1.77, "RPBE": -0.57}}, "rise_from_the_clean_face_eV": {"rev-vdW-DF2": 0.82, "r²SCAN+rVV10": 0.86, "optB88-vdW": 0.77, "RPBE": 1.22, "range": "0.45 eV, 49% of their mean size (0.09 eV without RPBE)", "signs": "agree"}, "entrance": "PET-MAD pressed the molecule through the layer onto the slab and lifted it off in several ways, and DFT relaxed only the highest point of the lowest one or two, with the height of its centre held and springs that keep its bonds from stretching far, which can raise it. A point whose layer then moved by over 0.8 Å is passed over, so the easiest way in may be lower. It lay 3.3 Å from the slab, and at -0.25 eV against the free molecule in rev-vdW-DF2. So no clear barrier over the gas was seen, but the potential may hide one further in. The layer moved by up to 0.3 Å in that relaxation, so a point further in may lie higher.", "in_rev-vdW-DF2": {"bonded": "Al to 3 Mo; C to 1 Mo (×2)", "bonded_on_the_clean_face": "Al to 3 Mo; C to 1 Mo (×3)", "bonds_to_the_slab_Å": {"Al1–Mo(s)": [2.7, 2.82, 2.82], "C6–Mo(s)": [2.42], "C10–Mo(s)": [2.42]}, "own_bonds_Å": {"Al1–C2": 1.99, "Al1–C6": 2.07, "Al1–C10": 2.07}, "bader_charge_e": -0.03, "bader_charges_e": {"Al1": 2.04, "C2": -0.68, "C6": -0.72, "C10": -0.72}, "work_function_eV": {"the_layer_alone": 4.43, "with_it": 4.29}, "wavenumbers_cm-1": "51 102 113 130 136 177 193 210 219 244 256 305 448 479 501 503 595 599 651 662 665 1159 1167 1185 1324 1336 1357 1375 1394 1408 2814 2826 2906 2916 2926 2997 3014 3017 3018", "to_the_nearest_spectators_Å": ["H13–Br(l) 2.64", "H9–Br(l) 2.65", "H9–Br(l) 3.17"], "structure_Å": "Al1 0.00 0.00 2.22; C2 1.09 -0.76 3.70; H3 1.88 -1.45 3.34; H4 0.45 -1.31 4.40; H5 1.59 0.05 4.26; C6 -0.04 2.05 2.51; H7 0.91 2.42 2.92; H8 -0.73 1.85 3.35; H9 -0.56 2.90 2.02; C10 -1.94 -0.65 2.51; H11 -1.96 -1.67 2.93; H12 -2.01 0.07 3.35; H13 -2.91 -0.47 2.00; Mo(s) 0.99 -0.70 -0.19; Mo(s) 0.07 1.85 0.10; Mo(s) -1.73 -0.69 0.10; Br(l) -5.06 -2.02 2.03; Br(l) 0.22 5.44 2.03; Br(l) -3.72 2.63 2.07"}, "doubts": ["Some of these results are doubtful; see the notes after them."], "notes_on_the_results": {"doubts": ["In rev-vdW-DF2 1 of 6 starts of Al(CH3)3* didn't stay as they were. The lowest of those became Al(CH3)2* + CH3*, 0.16 eV below the given state, which may be short-lived.", "In rev-vdW-DF2 3 of 5 starts of Al(CH3)3* on the clean face didn't stay as they were. The lowest of those became Al(CH3)* + 2 CH3*, 1.31 eV below the given state, which may be short-lived."]}, "run_times": ["a search for a fragment's layers with the learned potential PET-MAD (78 atoms): 1,186 s on 16 vCPUs (AMD EPYC).", "anneals by molecular dynamics, and relaxations with a learned potential, and not DFT (70 atoms): 137 s on one shared H100.", "relaxations with a learned potential, and not DFT, 2 runs (70 to 83 atoms): 1 to 2 s each on one shared H100.", "rev-vdW-DF2 relaxation of a slab in our DFT code, 11 runs (70 to 83 atoms): 35 to 517 s each on 16 vCPUs (AMD EPYC, Intel Xeon).", "rev-vdW-DF2 single point on a slab in our DFT code, with a search for lower electronic states, 6 runs (70 to 83 atoms): 36 to 1,870 s each on 16 vCPUs (AMD EPYC, Intel Xeon).", "a search for a fragment's poses with the learned potential PET-MAD (77 atoms): 574 s on 16 vCPUs (AMD EPYC).", "a search for a fragment's poses among spectators with the learned potential PET-MAD (83 atoms): 526 s on 16 vCPUs (Intel Xeon).", "r²SCAN+rVV10 single point on a slab in our DFT code, with a search for lower electronic states, 3 runs (70 to 83 atoms): 274 to 422 s each on 16 vCPUs (AMD EPYC, Intel Xeon).", "optB88-vdW single point on a slab in our DFT code, with a search for lower electronic states, 3 runs (70 to 83 atoms): 40 to 94 s each on 16 vCPUs (AMD EPYC).", "RPBE single point on a slab in our DFT code, with a search for lower electronic states, 3 runs (70 to 83 atoms): 38 to 115 s each on 16 vCPUs (AMD EPYC, Intel Xeon).", "rev-vdW-DF2 force constants of an adsorbate by finite differences in our DFT code, 3 runs (83 atoms): 564 to 1,508 s each on 16 vCPUs (AMD EPYC, Intel Xeon).", "rev-vdW-DF2 relaxation with a molecule's height held in our DFT code, with the learned potential PET-MAD choosing the steps, 2 runs (83 atoms): 148 to 221 s each on 16 vCPUs (AMD EPYC)."]}